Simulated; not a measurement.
{"formula": "C11H17NO9Zn", "space_group": "P1", "property": "spin–orbit splittings at the band edges", "method": {"name": "r²SCAN with spin–orbit coupling", "program": "dft", "known_error": "In our tests on 11 semiconductors with no atom heavier than tellurium, r²SCAN's split-off energies were typically 5% under the measured ones (in Carrier and Wei, arXiv:cond-mat/0403409), while its gaps are usually too narrow, and its spin splittings have had only one test against measurement (Sakano et al., arXiv:1205.3005)."}, "notes": ["The bands, and so the gap, were made self-consistent with spin–orbit coupling, with no atom moved.", "Coordinates of k are in the reciprocal axes of the conventional cell.", "The remaining notes are on the crystal's structure and ground state.", "The gap in r²SCAN+rVV10 is typically 20 to 30% too narrow, by our tests."], "structure": {"cell": {"a": 8.612, "b": 9, "c": 9.802, "alpha": 85.94, "beta": 80.64, "gamma": 72.07}, "sites": [["N", "1a", -0.0016, 0.002, 0.0016], ["N", "1a", 0.1811, 0.2469, 0.1106], ["H", "1a", 0.0361, 0.5464, 0.0538], ["H", "1a", 0.0532, 0.9018, 0.2537], ["H", "1a", 0.1297, 0.4006, 0.2709], ["H", "1a", 0.1525, 0.2405, 0.0143], ["H", "1a", 0.1885, 0.6261, 0.7703], ["H", "1a", 0.1673, 0.9136, 0.7009], ["H", "1a", 0.2254, 0.1403, 0.5948], ["H", "1a", 0.2111, 0.734, 0.4205], ["H", "1a", 0.2577, 0.2456, 0.4698], ["H", "1a", 0.3059, 0.5334, 0.6407], ["H", "1a", 0.308, 0.896, 0.5748], ["H", "1a", 0.3489, 0.5982, 0.9262], ["H", "1a", 0.3625, 0.1748, 0.8725], ["H", "1a", 0.5003, 0.6843, 0.4993], ["H", "1a", 0.5005, 0.4248, 0.0998], ["H", "1a", 0.5065, 0.8536, 0.208], ["H", "1a", 0.5187, 0.0638, 0.3258], ["H", "1a", 0.5614, 0.9944, 0.7094], ["H", "1a", 0.5614, 0.3481, 0.592], ["H", "1a", 0.5986, 0.7677, 0.5735], ["H", "1a", 0.603, 0.9204, 0.4124], ["H", "1a", 0.6407, 0.2532, 0.9273], ["H", "1a", 0.677, 0.1173, 0.0681], ["H", "1a", 0.7212, 0.2547, 0.6576], ["H", "1a", 0.7109, 0.6713, 0.0398], ["H", "1a", 0.7542, 0.2782, 0.0559], ["H", "1a", 0.8614, 0.019, 0.8428], ["H", "1a", 0.8672, 0.8997, 0.5626], ["H", "1a", 0.8784, 0.58, 0.1993], ["H", "1a", 0.883, 0.4523, 0.0668], ["H", "1a", 0.9195, 0.6233, 0.5392], ["H", "1a", 0.951, 0.4618, 0.4672], ["H", "1a", 1.0084, 0.9818, 0.5355], ["H", "1a", 0.9876, 0.046, 0.0971], ["Zn", "1a", 0.064, 0.4217, 0.6876], ["Zn", "1a", 0.73, 0.1603, 0.424], ["C", "1a", 0.0632, 0.357, 0.2052], ["C", "1a", 0.1012, 0.8607, 0.9677], ["C", "1a", 0.1532, 0.8002, 0.2163], ["C", "1a", 0.1918, 0.7634, 0.076], ["C", "1a", 0.2425, 0.7047, 0.3123], ["C", "1a", 0.3066, 0.137, 0.1564], ["C", "1a", 0.3183, 0.6277, 0.0345], ["C", "1a", 0.3687, 0.5692, 0.2705], ["C", "1a", 0.4041, 0.531, 0.131], ["C", "1a", 0.4204, 0.026, 0.0526], ["C", "1a", 0.4347, 0.0636, 0.9112], ["C", "1a", 0.4666, 0.4626, 0.3717], ["C", "1a", 0.5202, 0.8838, 0.0988], ["C", "1a", 0.5484, 0.9612, 0.8179], ["C", "1a", 0.6339, 0.7819, 0.0053], ["C", "1a", 0.6501, 0.8201, 0.8644], ["C", "1a", 0.7292, 0.193, 0.9958], ["C", "1a", 0.7779, 0.7133, 0.7639], ["C", "1a", 0.8883, 0.0968, 0.9101], ["C", "1a", 0.9465, 0.2819, 0.2974], ["C", "1a", 0.9574, 0.2122, 0.8184], ["C", "1a", 0.9583, 0.4926, 0.1263], ["O", "1a", 0.0729, 0.2554, 0.8511], ["O", "1a", 0.1198, 0.8101, 0.8483], ["O", "1a", 0.1943, 0.9589, 0.6092], ["O", "1a", 0.2325, 0.5239, 0.7262], ["O", "1a", 0.2461, 0.2414, 0.57], ["O", "1a", 0.3278, 0.1296, 0.28], ["O", "1a", 0.4553, 0.5111, 0.493], ["O", "1a", 0.5112, 0.787, 0.5157], ["O", "1a", 0.5562, 0.3309, 0.3292], ["O", "1a", 0.6244, 0.0105, 0.3603], ["O", "1a", 0.6281, 0.2427, 0.6169], ["O", "1a", 0.7814, 0.7559, 0.6363], ["O", "1a", 0.8732, 0.5906, 0.8078], ["O", "1a", 0.8748, 0.3427, 0.411], ["O", "1a", 0.8907, 0.2707, 0.7143], ["O", "1a", 0.9077, 0.9768, 0.5041], ["O", "1a", 0.9146, 0.1665, 0.2549], ["O", "1a", 1.0076, 0.5273, 0.506]], "relaxed_in": "r²SCAN+rVV10", "starting_structure": "a measured one from the Crystallography Open Database"}, "values": {"r²SCAN_gap_without_the_coupling_eV": 3.42, "r²SCAN_gap_with_the_coupling_eV": 3.42, "valence_top_at": "zone-boundary point k = (0.5, 0.5, 0)", "conduction_bottom_at": "Γ", "valence_spin_splitting_meV": 0, "valence_spin_splitting_coefficient_α_eV_Å": "under 0.05", "conduction_spin_splitting_meV": 0, "conduction_spin_splitting_coefficient_α_eV_Å": "under 0.05"}, "ground_state": {"method": "r²SCAN+rVV10", "program": "dft", "energy_above_hull_meV_per_atom": 110, "magnetic_order": "none"}, "notes_on_the_results": {"notes": ["Without the coupling, neither edge is a threefold level that lies clear of the other bands, so no split-off energy is given.", "Spins at the valence edge: the band's two branches lie within 1 meV of each other. Near the zone-boundary point k = (0.5, 0.5, 0) they have no splitting that is linear in k, or one with a coefficient under 0.05 eV Å.", "Spins at the conduction edge: the band's two branches lie within 1 meV of each other. Near Γ they have no splitting that is linear in k, or one with a coefficient under 0.05 eV Å."]}, "run_times": {"this_property": ["r²SCAN single point, 2 runs (78 atoms): 19 s (18 k-points) and 51 s (64 k-points) on 16 vCPUs (AMD EPYC).", "r²SCAN single point with band energies, 3 runs (78 atoms, 18 k-points): from 41 s (bands at 30 k-points) to 66 s (bands at 68 k-points) on 16 vCPUs (AMD EPYC), summing to 2.8 min.", "r²SCAN+SOC single point with band energies (78 atoms, 18 k-points, with a search for the band edges over many further k-points): 2.4 min on 16 vCPUs (AMD EPYC).", "Together these used 1.7 vCPU-hours."]}}